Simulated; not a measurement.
{"formula": "Y3Cu4Ge4", "space_group": "Immm", "property": "surface energy and work function", "of": {"face": "(0 0 1)", "terminations": ["half a plane of Y, with 2 Cu at 0.53 Å beneath it as cut", "half a plane of Y, with YGe2 at 1.81 Å beneath it as cut"]}, "method": {"name": "r²SCAN on a slab", "program": "dft", "known_error": "In our r²SCAN tests, work functions were 0.2 eV too low on average and up to 0.7 (37 faces of 16 crystals), and five elements' mean surface energies within 21% of measurement; compounds' are untested."}, "notes": ["The surface stress is rough: in our test on one face of a metal, it went from 0.8 to 1.9 N/m with the mesh and the thickness.", "The cut leaves half of one plane on each side, and a face that ends in a whole plane can have very different values.", "The cut breaks 25.2 Y–Cu (2.99 to 3.38 Å), 14.4 Y–Ge (2.97 to 3.04 Å), 7.2 Cu–Ge (2.47 Å) and 1.8 Y–Y (3.63 Å) bonds per nm², for the two new faces together.", "The slab's two sides differ, so its energy and stress are their means, and any pair of numbers is in the order of the terminations.", "The slab is bare and stoichiometric. A learned potential (PET-OMat) chose its cut and starting positions, from which r²SCAN relaxed it, with its middle held. A reconstruction may have been missed, and no other thickness was tried."], "structure": {"cell": {"a": 4.184, "b": 6.628, "c": 13.88}, "sites": [["Y", "2a", 0, 0, 0], ["Y", "4j", 0.5, 0, 0.3693], ["Cu", "8l", 0, 0.3119, 0.3314], ["Ge", "4h", 0, 0.1907, 0.5], ["Ge", "4i", 0, 0, 0.2169]], "relaxed_in": "r²SCAN", "starting_structure": "a calculated one from the Materials Project", "slab": {"atoms": 44, "thickness_A": 13.9, "surface_cell": {"a": 7.84, "b": 7.84, "gamma": 64.5}}}, "values": {"mean_surface_energy_J_per_m2": 1.5, "work_function_eV": [3.29, 2.42], "mean_tensile_surface_stress_averaged_over_directions_N_per_m": 0.8, "outer_atoms_move_out_from_slab_middle_A": [{"Y": -0.2}, {"Y": -0.25}]}, "ground_state": {"method": "r²SCAN", "program": "dft", "energy_above_hull_meV_per_atom": 0, "magnetic_order": "none"}, "notes_on_the_results": {"notes": ["Another cut of this face gives 1.57 J/m², as the mean of its two sides."]}, "run_times": {"this_property": ["The learned potential PET-OMat, first guess at the structure, which DFT may not use (11 atoms): 10 s on 4 vCPUs (AMD EPYC).", "The learned potential PET-OMat, screening and relaxations of candidate slabs, 3 runs (at most 112 atoms): from 45 s (1 face) to 5.5 min (13 faces) on 16 vCPUs (AMD EPYC), summing to 7.3 min.", "r²SCAN relaxation in a fixed cell (55 atoms, 20 k-points, cell with vacuum, 5 steps): 96 s on 16 vCPUs (AMD EPYC).", "r²SCAN relaxation in a fixed cell (22 atoms, 54 k-points, cell with vacuum, 5 steps): 2.5 min on 4 vCPUs (Intel Xeon Platinum 8375C).", "r²SCAN single point (55 atoms, 42 k-points, cell with vacuum): 2.5 min on 16 vCPUs (AMD EPYC).", "r²SCAN single point, 3 runs: from 87 s (11 atoms, 1,170 k-points) to 2.5 min (22 atoms, 117 k-points, cell with vacuum) on 4 vCPUs, summing to 6.2 min.", "r²SCAN relaxation in a fixed cell, 2 runs (cell with vacuum, 5 steps): 37 s (55 atoms, 18 k-points) and 53 s (44 atoms, 25 k-points) on 16 vCPUs.", "r²SCAN single point, 4 runs: from 55 s (44 atoms, 49 k-points, cell with vacuum) to 2.3 min (11 atoms, 1,116 k-points) on 16 vCPUs (Intel Xeon), summing to 5.1 min.", "Together these used 5.4 vCPU-hours.", "These runs were for 4 cuts of its faces together."]}}